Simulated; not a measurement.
{"formula": "YNi2Al", "space_group": "R-3m", "property": "plasma frequency and Fermi velocity", "method": {"name": "r²SCAN", "program": "The DFT code and BoltzTraP2 26.3.1", "known_error": "In our tests on 28 metals, its plasma frequencies missed the measured ones by 13% in the median and were mostly too high, most of all in the magnets Fe and FeSn, at 1.7 and 2.6 times the measured."}, "notes": ["BoltzTraP2 interpolated the bands from 1024 irreducible k-points. The sums over the Fermi surface are at 300 K, without spin–orbit coupling. The plasma frequency is Drude's, unscreened. All electrons are taken to have one mean free path λ, which isn't calculated. Correlations that make electrons heavier are left out."], "caution": "The crystal's structure or ground state is in some doubt; see the notes after the results.", "values": {"plasma_frequency_eV": 5.53, "rms_fermi_velocity_1e5_m_per_s": 5.68, "resistivity_times_mean_free_path_1e-16_ohm_m2": 9.66, "lowest_plasma_frequency_eV": 3.99, "highest_plasma_frequency_eV": 6.16, "resistivity_times_mean_free_path_along_best_axis_1e-16_ohm_m2": 8.01, "resistivity_times_mean_free_path_along_worst_axis_1e-16_ohm_m2": 16.5}, "structure": {"cell": {"a": 4.12, "c": 13.633}, "sites": [["Y", "3a", 0, 0, 0], ["Ni", "6c", 0, 0, 0.2002], ["Al", "3b", 0, 0, 0.5]], "relaxed_in": "r²SCAN", "starting_structure": "a calculated one from the Alexandria database"}, "ground_state": {"method": "r²SCAN", "program": "dft", "energy_above_hull_meV_per_atom": 22, "magnetic_order": "none"}, "notes_on_the_results": {"notes": ["The plasma frequency is 6.16 eV in the ab plane and 3.99 along c, with a root mean square of 5.53. On their own k-mesh, these sums have 0.61 states per eV and atom at the Fermi level.", "The resistivity times λ is 8.01 × 10⁻¹⁶ Ω m² in the ab plane and 16.5 along c, with a harmonic mean of 9.66.", "The remaining notes are on the crystal's structure and ground state.", "Another structure of this formula, one built by analogy with a form of YPd₂Al, in space group P6_3/mmc, lies 16 meV per atom below the crystal."]}, "run_times": {"this_property": ["r²SCAN single point with band energies, 4 runs (4 atoms, 675 k-points): from 7 s (bands at 146 k-points) to 11 s (bands at 320 k-points) on 4 vCPUs (AMD EPYC), summing to 37 s.", "r²SCAN single point with band energies (4 atoms, 675 k-points, bands at 1,024 k-points): 6 s on 16 vCPUs (AMD EPYC).", "BoltzTraP2, band interpolation and Boltzmann transport, 3 runs (4 atoms, 4 bands): from 8 s (366 irreducible k-points) to 11 s (1,024 irreducible k-points) on 4 vCPUs (AMD EPYC), summing to 28 s.", "Together these used 5.9 vCPU-minutes."]}}